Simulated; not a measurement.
{"formula": "Ti8ON4", "space_group": "P-4m2", "property": "Raman spectrum", "method": {"name": "harmonic modes at Γ, from force constants by perturbation theory in r²SCAN", "program": "The DFT code, with our own scripts for the modes and their symmetries", "known_error": "In our tests on 8 metals, half of 23 measured Raman lines were met within 2.1%, but three were 13 to 15% off."}, "notes": ["Only a few kinds of bond are examined in naming a mode's motion, so it may also stretch others.", "The lines' areas aren't calculated.", "The k-points can move a metal's low modes far: in our tests a denser mesh raised one by half in one metal, and made a large imaginary one real in another."], "caution": "Some of these results are doubtful; see the notes after them.", "values": {"lines_allowed_by_symmetry": 24, "strongest_line_cm-1": null, "strongest_line_percent_of_area": null, "strongest_line_efficiency_1e-9_per_cm_per_sr": null, "total_efficiency_1e-9_per_cm_per_sr": null, "lines": [{"frequency_cm-1": 163, "symmetry": "E", "kinetic_energy_and_motion": "Ti 92%"}, {"frequency_cm-1": 180, "symmetry": "E", "kinetic_energy_and_motion": "Ti 95%"}, {"frequency_cm-1": 204, "symmetry": "E", "kinetic_energy_and_motion": "Ti 76%"}, {"frequency_cm-1": 227, "symmetry": "A1", "kinetic_energy_and_motion": "Ti 98%"}, {"frequency_cm-1": 231, "symmetry": "E", "kinetic_energy_and_motion": "Ti 96%"}, {"frequency_cm-1": 239, "symmetry": "B2", "kinetic_energy_and_motion": "Ti 97%"}, {"frequency_cm-1": 256, "symmetry": "E", "kinetic_energy_and_motion": "Ti 90%"}, {"frequency_cm-1": 273, "symmetry": "A1", "kinetic_energy_and_motion": "Ti 97%"}, {"frequency_cm-1": 276, "symmetry": "B2", "kinetic_energy_and_motion": "Ti 92%"}, {"frequency_cm-1": 288, "symmetry": "E", "kinetic_energy_and_motion": "Ti 88%"}, {"frequency_cm-1": 296, "symmetry": "E", "kinetic_energy_and_motion": "Ti 89%"}, {"frequency_cm-1": 301, "symmetry": "A1", "kinetic_energy_and_motion": "Ti 97%"}, {"frequency_cm-1": 306, "symmetry": "B2", "kinetic_energy_and_motion": "Ti 94%"}, {"frequency_cm-1": 311, "symmetry": "A1", "kinetic_energy_and_motion": "Ti 100%"}, {"frequency_cm-1": 477, "symmetry": "B2", "kinetic_energy_and_motion": "N 89%; stretches Ti–N"}, {"frequency_cm-1": 479, "symmetry": "E", "kinetic_energy_and_motion": "O 77%, Ti 23%; stretches Ti–O"}, {"frequency_cm-1": 496, "symmetry": "B2", "kinetic_energy_and_motion": "O 90%; stretches Ti–O"}, {"frequency_cm-1": 543, "symmetry": "E", "kinetic_energy_and_motion": "N 87%; stretches Ti–N"}, {"frequency_cm-1": 545, "symmetry": "B2", "kinetic_energy_and_motion": "N 93%; stretches Ti–N"}, {"frequency_cm-1": 573, "symmetry": "E", "kinetic_energy_and_motion": "N 86%; stretches Ti–N"}, {"frequency_cm-1": 582, "symmetry": "E", "kinetic_energy_and_motion": "N 80%, Ti 20%; stretches Ti–N"}, {"frequency_cm-1": 596, "symmetry": "E", "kinetic_energy_and_motion": "N 79%, Ti 21%; stretches Ti–N"}, {"frequency_cm-1": 648, "symmetry": "B2", "kinetic_energy_and_motion": "N 90%; stretches Ti–N"}, {"frequency_cm-1": 658, "symmetry": "A1", "kinetic_energy_and_motion": "N 92%; stretches Ti–N"}], "optical_modes_by_where_symmetry_allows_them": {"Raman": "5A1", "Raman and infrared": "7B2 + 12E"}}, "structure": {"cell": {"a": 4.19, "c": 8.52}, "sites": [["Ti", "2e", 0, 0, 0.2495], ["Ti", "2f", 0.5, 0.5, 0.2566], ["Ti", "2g", 0, 0.5, 0.0122], ["Ti", "2g", 0, 0.5, 0.484], ["O", "1a", 0, 0, 0], ["N", "1c", 0.5, 0.5, 0.5], ["N", "1d", 0, 0, 0.5], ["N", "2g", 0, 0.5, 0.2497]], "relaxed_in": "r²SCAN", "starting_structure": "a calculated one, made by putting other elements into a structure from the Materials Project or the Crystallography Open Database and relaxing it with the learned potential PET-OMat"}, "ground_state": {"method": "r²SCAN", "program": "dft", "energy_above_hull_meV_per_atom": 53, "magnetic_order": "none"}, "notes_on_the_results": {"notes": ["In r²SCAN the crystal has no gap, so any laser would be in resonance.", "A separate calculation of its harmonic spectrum, by frozen waves, found no imaginary mode at its own wavevectors."]}, "run_times": {"this_property": ["r²SCAN DFPT Γ-point phonons with their ground state (13 atoms, 576 k-points): 31 min on 16 vCPUs (Intel Xeon)."]}}